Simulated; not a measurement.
{"material": "amorphous Hf₀.₈Al₀.₂O₁.₉ on 4H-SiC", "family": "amorphous insulators on GaN and silicon carbide", "design": {"channel": "4H-SiC", "host": "Hf", "guest": "Al", "share": 0.2, "nitrogen": 0}, "what": "one periodic stack of amorphous Hf₀.₈Al₀.₂O₁.₉ and 4H-SiC(0001), with two interfaces", "formula": "Al6Hf24C120H24O69Si120", "method": "Quenched from the melt with the learned potential PET-MAD, and partly relaxed in r²SCAN with the channel's inner planes held. The barriers use this stack's line-up, HSE06 edges for the channel, and dielectric-dependent PBE0 edges for the vibrating glass. The channel is two mirrored halves, whose backs are capped with hydrogen and face each other across a gap.", "check_against_measurements": {"summary": "Barriers for holes were compared with 18 photoemission values from three groups, mostly of simple oxides on GaN. A change of insulator within one group's values was 0.63 eV off, against 1.03 eV for predicting no change, but among the metal oxides alone it was hardly better than predicting no change. Barriers for electrons failed the same check (1.6 eV off, no better than no change), and oxynitrides, the interface's own dipole and the other properties are unchecked.", "properties": {"barrier for holes": {"bar": "missed, with an error in a change of 0.63 eV, where 0.5 was allowed and predicting no change gives 1.03", "least_change_taken_as_resolved": "0.65 eV"}}, "failed": {"barrier for electrons": "an error in a change of 1.63 eV, against a bar of 0.50 and 1.60 for predicting no change"}}, "known_limit": "Against 12 measured cases on GaN and SiC, ten of this method's conduction edges were within about 0.8 eV, as often high as low. MgO's was about 3 eV too low, and that of an oxide of Al and Ti 1.5 eV too high. So a change in the barrier for electrons between insulators was no better than predicting none.", "caveats": ["By our own rule, a cell is partly crystallised if its cations' strongest Bragg peak is over half a perfect crystal's. Glassy ones have 0.15 to 0.4 of it, and some lie between.", "The hybrid's gaps of these glasses can miss those of real films by about 2 eV either way. Silica's is 9.9 eV against a measured 8.9 (Afanas'ev and Stesmans, 2000), and MgO's barriers on GaN are 2.3 eV for holes and 0.1 for electrons, against a measured 1.2 and 2.8 (Supardan and colleagues, 2019)."], "against_photoemission": "This very pair wasn't compared. In the check's HfO₂ on 4H-SiC, the insulator's conduction edge over the channel's valence edge is 0.23 eV above one group's measured value, and the barrier for holes is 0.57 eV above one group's measured value. This design may miss by another amount.", "quench_ps": 13.8, "partly_crystallised": false, "strongest_bragg_peak_of_the_cations": 0.309, "barriers_ev": {"electrons": 0.834, "holes": 2.418}, "r2scan_gap_at_one_k_point_ev": 2.891, "largest_force_left_ev_angstrom": 0.072, "structure_from_learned_potential": {"lattice_angstrom": [[9.228, 5.328, 0.0], [-9.228, 5.328, 0.0], [0.0, 0.0, 43.252]], "sites_fractional": [["Si", 0.9987, 0.5034, 0.6335], ["Si", 0.1672, 0.838, 0.6341], ["Si", 0.001, 0.0042, 0.6336], ["Si", 0.1637, 0.3353, 0.6323], ["Si", 0.3318, 0.6704, 0.6326], ["Si", 0.3317, 0.1672, 0.6349], ["Si", 0.4964, 0.5008, 0.6338], ["Si", 0.6649, 0.8354, 0.6334], ["Si", 0.5003, 0.0013, 0.6334], ["Si", 0.665, 0.3352, 0.6365], ["Si", 0.8325, 0.6714, 0.6339], ["Si", 0.8328, 0.1726, 0.6339], ["C", 0.1653, 0.6706, 0.6191], ["C", 0.3336, 0.0021, 0.6196], ["C", 0.1666, 0.1693, 0.6192], ["C", 0.3311, 0.5018, 0.6185], ["C", 0.5, 0.835, 0.6186], ["C", 0.4991, 0.3342, 0.6206], ["C", 0.6651, 0.6684, 0.6197], ["C", 0.8329, 0.0034, 0.6198], ["C", 0.6658, 0.1703, 0.6198], ["C", 0.8303, 0.5022, 0.6202], ["C", 1.0, 0.8366, 0.6192], ["C", 0.9985, 0.3367, 0.6187], ["Si", 0.1663, 0.6674, 0.5754], ["Si", 0.3333, 0.0003, 0.5757], ["Si", 0.1668, 0.167, 0.5755], ["Si", 0.3329, 0.5002, 0.5752], ["Si", 0.5001, 0.8336, 0.5752], ["Si", 0.5, 0.3332, 0.5762], ["Si", 0.6664, 0.6668, 0.5756], ["Si", 0.8332, 0.0006, 0.5757], ["Si", 0.6665, 0.1677, 0.5759], ["Si", 0.8323, 0.5001, 0.576], ["Si", 0.0, 0.8338, 0.5755], ["Si", 0.9996, 0.3339, 0.5752], ["C", 0.1667, 0.5, 0.561], ["C", 0.3333, 0.8333, 0.561], ["C", 0.1667, 1.0, 0.561], ["C", 0.3333, 0.3333, 0.561], ["C", 0.5, 0.6667, 0.561], ["C", 0.5, 0.1667, 0.561], ["C", 0.6667, 0.5, 0.561], ["C", 0.8333, 0.8333, 0.561], ["C", 0.6667, 1.0, 0.561], ["C", 0.8333, 0.3333, 0.561], ["C", 0.0, 0.6667, 0.561], ["C", 0.0, 0.1667, 0.561], ["Si", 0.1667, 0.5, 0.5172], ["Si", 0.3333, 0.8333, 0.5172], ["Si", 0.1667, 1.0, 0.5172], ["Si", 0.3333, 0.3333, 0.5172], ["Si", 0.5, 0.6667, 0.5172], ["Si", 0.5, 0.1667, 0.5172], ["Si", 0.6667, 0.5, 0.5172], ["Si", 0.8333, 0.8333, 0.5172], ["Si", 0.6667, 1.0, 0.5172], ["Si", 0.8333, 0.3333, 0.5172], ["Si", 0.0, 0.6667, 0.5172], ["Si", 0.0, 0.1667, 0.5172], ["C", 0.1667, 0.6667, 0.5026], ["C", 0.3333, 0.0, 0.5026], ["C", 0.1667, 0.1667, 0.5026], ["C", 0.3333, 0.5, 0.5026], ["C", 0.5, 0.8333, 0.5026], ["C", 0.5, 0.3333, 0.5026], ["C", 0.6667, 0.6667, 0.5026], ["C", 0.8333, 0.0, 0.5026], ["C", 0.6667, 0.1667, 0.5026], ["C", 0.8333, 0.5, 0.5026], ["C", 0.0, 0.8333, 0.5026], ["C", 0.0, 0.3333, 0.5026], ["Si", 0.1667, 0.6667, 0.4589], ["Si", 0.3333, 0.0, 0.4589], ["Si", 0.1667, 0.1667, 0.4589], ["Si", 0.3333, 0.5, 0.4589], ["Si", 0.5, 0.8333, 0.4589], ["Si", 0.5, 0.3333, 0.4589], ["Si", 0.6667, 0.6667, 0.4589], ["Si", 0.8333, 0.0, 0.4589], ["Si", 0.6667, 0.1667, 0.4589], ["Si", 0.8333, 0.5, 0.4589], ["Si", 0.0, 0.8333, 0.4589], ["Si", 0.0, 0.3333, 0.4589], ["C", 1.0, 0.5, 0.4445], ["C", 0.1667, 0.8333, 0.4445], ["C", 0.0, 0.0, 0.4445], ["C", 0.1667, 0.3333, 0.4445], ["C", 0.3333, 0.6667, 0.4445], ["C", 0.3333, 0.1667, 0.4445], ["C", 0.5, 0.5, 0.4445], ["C", 0.6667, 0.8333, 0.4445], ["C", 0.5, 1.0, 0.4445], ["C", 0.6667, 0.3333, 0.4445], ["C", 0.8333, 0.6667, 0.4445], ["C", 0.8333, 0.1667, 0.4445], ["Si", 1.0, 0.5, 0.4007], ["Si", 0.1667, 0.8333, 0.4007], ["Si", 0.0, 0.0, 0.4007], ["Si", 0.1667, 0.3333, 0.4007], ["Si", 0.3333, 0.6667, 0.4007], ["Si", 0.3333, 0.1667, 0.4007], ["Si", 0.5, 0.5, 0.4007], ["Si", 0.6667, 0.8333, 0.4007], ["Si", 0.5, 1.0, 0.4007], ["Si", 0.6667, 0.3333, 0.4007], ["Si", 0.8333, 0.6667, 0.4007], ["Si", 0.8333, 0.1667, 0.4007], ["C", 0.1667, 0.6667, 0.3862], ["C", 0.3333, 0.0, 0.3862], ["C", 0.1667, 0.1667, 0.3862], ["C", 0.3333, 0.5, 0.3862], ["C", 0.5, 0.8333, 0.3862], ["C", 0.5, 0.3333, 0.3862], ["C", 0.6667, 0.6667, 0.3862], ["C", 0.8333, 0.0, 0.3862], ["C", 0.6667, 0.1667, 0.3862], ["C", 0.8333, 0.5, 0.3862], ["C", 0.0, 0.8333, 0.3862], ["C", 0.0, 0.3333, 0.3862], ["H", 0.1667, 0.6667, 0.3614], ["H", 0.3333, 0.0, 0.3614], ["H", 0.1667, 0.1667, 0.3614], ["H", 0.3333, 0.5, 0.3614], ["H", 0.5, 0.8333, 0.3614], ["H", 0.5, 0.3333, 0.3614], ["H", 0.6667, 0.6667, 0.3614], ["H", 0.8333, 0.0, 0.3614], ["H", 0.6667, 0.1667, 0.3614], ["H", 0.8333, 0.5, 0.3614], ["H", 0.0, 0.8333, 0.3614], ["H", 0.0, 0.3333, 0.3614], ["Si", 0.0015, 0.5048, 0.0007], ["Si", 0.1663, 0.8347, 0.0016], ["Si", 0.0055, 0.0038, 0.9999], ["Si", 0.1703, 0.3346, 0.9999], ["Si", 0.3359, 0.6685, 0.9999], ["Si", 0.3374, 0.1724, 0.9995], ["Si", 0.5064, 0.5034, 0.9983], ["Si", 0.6666, 0.8357, 0.0009], ["Si", 0.4994, 0.0007, 0.9994], ["Si", 0.6675, 0.3333, 0.9994], ["Si", 0.8341, 0.6707, 0.0011], ["Si", 0.836, 0.1706, 0.9994], ["C", 0.1681, 0.6685, 0.0151], ["C", 0.3331, 0.0028, 0.0141], ["C", 0.1704, 0.1699, 0.0149], ["C", 0.3381, 0.5022, 0.0131], ["C", 0.5002, 0.8355, 0.015], ["C", 0.5029, 0.3365, 0.0142], ["C", 0.668, 0.6685, 0.0148], ["C", 0.8367, 0.0035, 0.0137], ["C", 0.6673, 0.1669, 0.0137], ["C", 0.8339, 0.5021, 0.0142], ["C", 0.001, 0.8352, 0.015], ["C", 0.0035, 0.3382, 0.0141], ["Si", 0.1669, 0.6668, 0.0586], ["Si", 0.3333, 0.0007, 0.0581], ["Si", 0.1675, 0.1673, 0.0582], ["Si", 0.3346, 0.5004, 0.0576], ["Si", 0.5, 0.8338, 0.0583], ["Si", 0.5003, 0.334, 0.0579], ["Si", 0.6665, 0.6664, 0.0583], ["Si", 0.834, 0.0009, 0.0578], ["Si", 0.6665, 0.1663, 0.0578], ["Si", 0.8332, 0.5001, 0.0582], ["Si", 0.0002, 0.8338, 0.0586], ["Si", 0.0007, 0.3343, 0.0581], ["C", 0.1667, 0.5, 0.0726], ["C", 0.3333, 0.8333, 0.0726], ["C", 0.1667, 1.0, 0.0726], ["C", 0.3333, 0.3333, 0.0726], ["C", 0.5, 0.6667, 0.0726], ["C", 0.5, 0.1667, 0.0726], ["C", 0.6667, 0.5, 0.0726], ["C", 0.8333, 0.8333, 0.0726], ["C", 0.6667, 1.0, 0.0726], ["C", 0.8333, 0.3333, 0.0726], ["C", 0.0, 0.6667, 0.0726], ["C", 0.0, 0.1667, 0.0726], ["Si", 0.1667, 0.5, 0.1164], ["Si", 0.3333, 0.8333, 0.1164], ["Si", 0.1667, 1.0, 0.1164], ["Si", 0.3333, 0.3333, 0.1164], ["Si", 0.5, 0.6667, 0.1164], ["Si", 0.5, 0.1667, 0.1164], ["Si", 0.6667, 0.5, 0.1164], ["Si", 0.8333, 0.8333, 0.1164], ["Si", 0.6667, 1.0, 0.1164], ["Si", 0.8333, 0.3333, 0.1164], ["Si", 0.0, 0.6667, 0.1164], ["Si", 0.0, 0.1667, 0.1164], ["C", 0.1667, 0.6667, 0.131], ["C", 0.3333, 0.0, 0.131], ["C", 0.1667, 0.1667, 0.131], ["C", 0.3333, 0.5, 0.131], ["C", 0.5, 0.8333, 0.131], ["C", 0.5, 0.3333, 0.131], ["C", 0.6667, 0.6667, 0.131], ["C", 0.8333, 0.0, 0.131], ["C", 0.6667, 0.1667, 0.131], ["C", 0.8333, 0.5, 0.131], ["C", 0.0, 0.8333, 0.131], ["C", 0.0, 0.3333, 0.131], ["Si", 0.1667, 0.6667, 0.1747], ["Si", 0.3333, 0.0, 0.1747], ["Si", 0.1667, 0.1667, 0.1747], ["Si", 0.3333, 0.5, 0.1747], ["Si", 0.5, 0.8333, 0.1747], ["Si", 0.5, 0.3333, 0.1747], ["Si", 0.6667, 0.6667, 0.1747], ["Si", 0.8333, 0.0, 0.1747], ["Si", 0.6667, 0.1667, 0.1747], ["Si", 0.8333, 0.5, 0.1747], ["Si", 0.0, 0.8333, 0.1747], ["Si", 0.0, 0.3333, 0.1747], ["C", 1.0, 0.5, 0.1891], ["C", 0.1667, 0.8333, 0.1891], ["C", 0.0, 0.0, 0.1891], ["C", 0.1667, 0.3333, 0.1891], ["C", 0.3333, 0.6667, 0.1891], ["C", 0.3333, 0.1667, 0.1891], ["C", 0.5, 0.5, 0.1891], ["C", 0.6667, 0.8333, 0.1891], ["C", 0.5, 1.0, 0.1891], ["C", 0.6667, 0.3333, 0.1891], ["C", 0.8333, 0.6667, 0.1891], ["C", 0.8333, 0.1667, 0.1891], ["Si", 1.0, 0.5, 0.2329], ["Si", 0.1667, 0.8333, 0.2329], ["Si", 0.0, 0.0, 0.2329], ["Si", 0.1667, 0.3333, 0.2329], ["Si", 0.3333, 0.6667, 0.2329], ["Si", 0.3333, 0.1667, 0.2329], ["Si", 0.5, 0.5, 0.2329], ["Si", 0.6667, 0.8333, 0.2329], ["Si", 0.5, 1.0, 0.2329], ["Si", 0.6667, 0.3333, 0.2329], ["Si", 0.8333, 0.6667, 0.2329], ["Si", 0.8333, 0.1667, 0.2329], ["C", 0.1667, 0.6667, 0.2474], ["C", 0.3333, 0.0, 0.2474], ["C", 0.1667, 0.1667, 0.2474], ["C", 0.3333, 0.5, 0.2474], ["C", 0.5, 0.8333, 0.2474], ["C", 0.5, 0.3333, 0.2474], ["C", 0.6667, 0.6667, 0.2474], ["C", 0.8333, 0.0, 0.2474], ["C", 0.6667, 0.1667, 0.2474], ["C", 0.8333, 0.5, 0.2474], ["C", 0.0, 0.8333, 0.2474], ["C", 0.0, 0.3333, 0.2474], ["H", 0.1667, 0.6667, 0.2722], ["H", 0.3333, 0.0, 0.2722], ["H", 0.1667, 0.1667, 0.2722], ["H", 0.3333, 0.5, 0.2722], ["H", 0.5, 0.8333, 0.2722], ["H", 0.5, 0.3333, 0.2722], ["H", 0.6667, 0.6667, 0.2722], ["H", 0.8333, 0.0, 0.2722], ["H", 0.6667, 0.1667, 0.2722], ["H", 0.8333, 0.5, 0.2722], ["H", 0.0, 0.8333, 0.2722], ["H", 0.0, 0.3333, 0.2722], ["Hf", 0.3388, 0.6457, 0.8849], ["O", 0.1608, 0.8153, 0.9621], ["Hf", 0.5423, 0.3518, 0.9294], ["O", 0.1821, 0.0084, 0.897], ["O", 0.9979, 0.5134, 0.6712], ["O", 0.1154, 0.6334, 0.732], ["Hf", 0.5685, 0.6097, 0.8358], ["O", 0.4207, 0.4551, 0.7325], ["O", 0.4014, 0.6517, 0.7853], ["O", 0.1696, 0.4009, 0.727], ["O", 0.5959, 0.9951, 0.8766], ["O", 0.331, 0.6705, 0.6705], ["O", 0.0386, 0.1912, 0.9114], ["O", 0.8507, 0.1927, 0.9621], ["O", 0.5239, 0.4014, 0.8453], ["Hf", 0.002, 0.6662, 0.6988], ["O", 0.355, 0.5355, 0.8466], ["O", 0.0945, 0.1375, 0.7249], ["O", 0.7101, 0.7421, 0.7354], ["O", 0.3178, 0.1512, 0.6724], ["Hf", 0.2277, 0.4856, 0.8074], ["O", 0.3468, 0.1879, 0.9611], ["O", 0.0046, 0.0076, 0.6719], ["O", 0.0302, 0.0057, 0.9629], ["O", 0.6157, 0.3135, 0.7601], ["Hf", 0.2965, 0.7523, 0.7575], ["O", 0.5899, 0.0978, 0.7305], ["Al", 0.3314, 0.8302, 0.947], ["O", 0.3019, 0.7561, 0.8509], ["O", 0.5553, 0.2342, 0.8931], ["Al", 0.8362, 0.6091, 0.8757], ["O", 0.6959, 0.5373, 0.9081], ["O", 0.6679, 0.8388, 0.6722], ["O", 0.8895, 0.3217, 0.8983], ["O", 0.8454, 0.6803, 0.9623], ["O", 0.412, 0.9213, 0.7887], ["Hf", 0.7328, 0.9094, 0.8719], ["O", 0.3245, 0.1761, 0.7404], ["Hf", 0.7124, 0.3179, 0.7186], ["O", 0.1911, 0.229, 0.8509], ["O", 0.5291, 0.5099, 0.9599], ["O", 0.1719, 0.4697, 0.9002], ["O", 0.2886, 0.7894, 0.9083], ["O", 0.6664, 0.3341, 0.6746], ["O", 0.2938, 0.9236, 0.7358], ["O", 0.8623, 0.1141, 0.8582], ["O", 0.8409, 0.1878, 0.6716], ["O", 0.9866, 0.6915, 0.9045], ["Hf", 0.3596, 0.2096, 0.8629], ["O", 0.8963, 0.3238, 0.7354], ["O", 0.6601, 0.8229, 0.9639], ["Hf", 0.7135, 0.22, 0.8723], ["O", 0.0114, 0.6919, 0.8472], ["O", 0.0499, 0.4244, 0.8368], ["Hf", 0.8399, 0.8567, 0.7019], ["O", 0.6149, 0.5563, 0.7948], ["Hf", 0.0072, 0.3404, 0.9362], ["Hf", 0.5903, 0.9393, 0.7049], ["O", 0.1591, 0.341, 0.6709], ["Al", 0.9655, 0.501, 0.7574], ["O", 0.5416, 0.7071, 0.8976], ["Al", 0.9599, 0.5252, 0.8276], ["Hf", 0.9839, 0.2296, 0.7069], ["Al", 0.2448, 0.2928, 0.7459], ["O", 0.4749, 0.9851, 0.9621], ["Hf", 0.4787, 0.9438, 0.8337], ["O", 0.4486, 0.7462, 0.7285], ["O", 0.7926, 0.4424, 0.8522], ["Hf", 0.6334, 0.3585, 0.808], ["O", 0.1644, 0.3248, 0.962], ["O", 0.1604, 0.8416, 0.6725], ["O", 0.4279, 0.1958, 0.8031], ["O", 0.2244, 0.3327, 0.7843], ["O", 0.5067, 0.9924, 0.6709], ["O", 0.1278, 0.5861, 0.7863], ["Hf", 0.6835, 0.7089, 0.9312], ["O", 0.3402, 0.0105, 0.8518], ["Hf", 0.1756, 0.8344, 0.8755], ["Hf", 0.3272, 0.5127, 0.695], ["O", 0.8451, 0.5294, 0.7298], ["Hf", 0.1706, 0.1317, 0.9306], ["Hf", 0.0565, 0.2821, 0.8692], ["Hf", 0.4386, 0.1062, 0.763], ["O", 0.8402, 0.6888, 0.6725], ["O", 0.0002, 0.5174, 0.9608], ["O", 0.3528, 0.2951, 0.9057], ["O", 0.3301, 0.678, 0.9623], ["O", 0.6366, 0.1729, 0.8279], ["O", 0.8033, 0.0191, 0.7177], ["Al", 0.9917, 0.6728, 0.9442], ["O", 0.0064, 0.8437, 0.7205], ["O", 0.6627, 0.3322, 0.962], ["O", 0.7569, 0.7112, 0.8576], ["Hf", 0.5401, 0.6194, 0.7581], ["O", 0.8575, 0.4678, 0.7929], ["Hf", 0.1967, 0.0256, 0.707], ["O", 0.5914, 0.8183, 0.8343], ["O", 0.8235, 0.879, 0.9084], ["O", 0.4795, 0.5, 0.6712]]}, "structure_after_r2scan": {"lattice_angstrom": [[9.228, 5.328, 0.0], [-9.228, 5.328, 0.0], [0.0, 0.0, 43.252]], "sites_fractional": [["Si", 0.998, 0.5011, 0.6331], ["Si", 0.1659, 0.8349, 0.6341], ["Si", 0.9994, 0.0019, 0.6335], ["Si", 0.1632, 0.3338, 0.6323], ["Si", 0.3309, 0.6677, 0.6326], ["Si", 0.3301, 0.1644, 0.635], ["Si", 0.495, 0.4988, 0.634], ["Si", 0.6639, 0.8328, 0.633], ["Si", 0.5, 0.9989, 0.6333], ["Si", 0.664, 0.3327, 0.6363], ["Si", 0.8312, 0.6683, 0.6337], ["Si", 0.8322, 0.1708, 0.6338], ["C", 0.1648, 0.6684, 0.6191], ["C", 0.3329, 0.9999, 0.6198], ["C", 0.1657, 0.1674, 0.6194], ["C", 0.3304, 0.5, 0.6184], ["C", 0.4989, 0.8328, 0.6185], ["C", 0.4978, 0.3323, 0.6208], ["C", 0.6641, 0.6659, 0.6197], ["C", 0.8317, 0.0014, 0.6197], ["C", 0.665, 0.1681, 0.6197], ["C", 0.8296, 0.5001, 0.62], ["C", 0.999, 0.8346, 0.6193], ["C", 0.9982, 0.335, 0.6186], ["Si", 0.1663, 0.6671, 0.5754], ["Si", 0.3332, 0.9999, 0.5758], ["Si", 0.1667, 0.1667, 0.5756], ["Si", 0.3327, 0.4998, 0.5752], ["Si", 0.4999, 0.8331, 0.5752], ["Si", 0.4997, 0.3327, 0.5763], ["Si", 0.6662, 0.6662, 0.5756], ["Si", 0.833, 0.0003, 0.5757], ["Si", 0.6664, 0.1673, 0.5759], ["Si", 0.8321, 0.4997, 0.5759], ["Si", 0.9999, 0.8334, 0.5756], ["Si", 0.9996, 0.3336, 0.5752], ["C", 0.1667, 0.5, 0.561], ["C", 0.3333, 0.8333, 0.561], ["C", 0.1667, 1.0, 0.561], ["C", 0.3333, 0.3333, 0.561], ["C", 0.5, 0.6667, 0.561], ["C", 0.5, 0.1667, 0.561], ["C", 0.6667, 0.5, 0.561], ["C", 0.8333, 0.8333, 0.561], ["C", 0.6667, 1.0, 0.561], ["C", 0.8333, 0.3333, 0.561], ["C", 0.0, 0.6667, 0.561], ["C", 0.0, 0.1667, 0.561], ["Si", 0.1667, 0.5, 0.5172], ["Si", 0.3333, 0.8333, 0.5172], ["Si", 0.1667, 1.0, 0.5172], ["Si", 0.3333, 0.3333, 0.5172], ["Si", 0.5, 0.6667, 0.5172], ["Si", 0.5, 0.1667, 0.5172], ["Si", 0.6667, 0.5, 0.5172], ["Si", 0.8333, 0.8333, 0.5172], ["Si", 0.6667, 1.0, 0.5172], ["Si", 0.8333, 0.3333, 0.5172], ["Si", 0.0, 0.6667, 0.5172], ["Si", 0.0, 0.1667, 0.5172], ["C", 0.1667, 0.6667, 0.5026], ["C", 0.3333, 0.0, 0.5026], ["C", 0.1667, 0.1667, 0.5026], ["C", 0.3333, 0.5, 0.5026], ["C", 0.5, 0.8333, 0.5026], ["C", 0.5, 0.3333, 0.5026], ["C", 0.6667, 0.6667, 0.5026], ["C", 0.8333, 0.0, 0.5026], ["C", 0.6667, 0.1667, 0.5026], ["C", 0.8333, 0.5, 0.5026], ["C", 0.0, 0.8333, 0.5026], ["C", 0.0, 0.3333, 0.5026], ["Si", 0.1667, 0.6667, 0.4589], ["Si", 0.3333, 0.0, 0.4589], ["Si", 0.1667, 0.1667, 0.4589], ["Si", 0.3333, 0.5, 0.4589], ["Si", 0.5, 0.8333, 0.4589], ["Si", 0.5, 0.3333, 0.4589], ["Si", 0.6667, 0.6667, 0.4589], ["Si", 0.8333, 0.0, 0.4589], ["Si", 0.6667, 0.1667, 0.4589], ["Si", 0.8333, 0.5, 0.4589], ["Si", 0.0, 0.8333, 0.4589], ["Si", 0.0, 0.3333, 0.4589], ["C", 1.0, 0.5, 0.4445], ["C", 0.1667, 0.8333, 0.4445], ["C", 0.0, 0.0, 0.4445], ["C", 0.1667, 0.3333, 0.4445], ["C", 0.3333, 0.6667, 0.4445], ["C", 0.3333, 0.1667, 0.4445], ["C", 0.5, 0.5, 0.4445], ["C", 0.6667, 0.8333, 0.4445], ["C", 0.5, 1.0, 0.4445], ["C", 0.6667, 0.3333, 0.4445], ["C", 0.8333, 0.6667, 0.4445], ["C", 0.8333, 0.1667, 0.4445], ["Si", 1.0, 0.5, 0.4007], ["Si", 0.1667, 0.8333, 0.4007], ["Si", 0.0, 0.0, 0.4007], ["Si", 0.1667, 0.3333, 0.4007], ["Si", 0.3333, 0.6667, 0.4007], ["Si", 0.3333, 0.1667, 0.4007], ["Si", 0.5, 0.5, 0.4007], ["Si", 0.6667, 0.8333, 0.4007], ["Si", 0.5, 1.0, 0.4007], ["Si", 0.6667, 0.3333, 0.4007], ["Si", 0.8333, 0.6667, 0.4007], ["Si", 0.8333, 0.1667, 0.4007], ["C", 0.1667, 0.6667, 0.3862], ["C", 0.3333, 0.0, 0.3862], ["C", 0.1667, 0.1667, 0.3862], ["C", 0.3333, 0.5, 0.3862], ["C", 0.5, 0.8333, 0.3862], ["C", 0.5, 0.3333, 0.3862], ["C", 0.6667, 0.6667, 0.3862], ["C", 0.8333, 0.0, 0.3862], ["C", 0.6667, 0.1667, 0.3862], ["C", 0.8333, 0.5, 0.3862], ["C", 0.0, 0.8333, 0.3862], ["C", 0.0, 0.3333, 0.3862], ["H", 0.1667, 0.6667, 0.3614], ["H", 0.3333, 0.0, 0.3614], ["H", 0.1667, 0.1667, 0.3614], ["H", 0.3333, 0.5, 0.3614], ["H", 0.5, 0.8333, 0.3614], ["H", 0.5, 0.3333, 0.3614], ["H", 0.6667, 0.6667, 0.3614], ["H", 0.8333, 0.0, 0.3614], ["H", 0.6667, 0.1667, 0.3614], ["H", 0.8333, 0.5, 0.3614], ["H", 0.0, 0.8333, 0.3614], ["H", 0.0, 0.3333, 0.3614], ["Si", 0.0011, 0.5004, 0.0006], ["Si", 0.1659, 0.8309, 0.0014], ["Si", 0.0047, 0.9996, 0.9999], ["Si", 0.1693, 0.3307, 0.9997], ["Si", 0.3357, 0.6649, 0.9999], ["Si", 0.3366, 0.1685, 0.9995], ["Si", 0.5053, 0.4994, 0.9982], ["Si", 0.6667, 0.8322, 0.0004], ["Si", 0.4987, 0.9968, 0.9991], ["Si", 0.6669, 0.3296, 0.9994], ["Si", 0.8339, 0.6669, 0.001], ["Si", 0.8348, 0.1662, 0.9994], ["C", 0.1679, 0.6652, 0.0149], ["C", 0.3328, 0.9995, 0.0139], ["C", 0.1697, 0.1665, 0.0147], ["C", 0.3371, 0.4986, 0.013], ["C", 0.5008, 0.8325, 0.0148], ["C", 0.5024, 0.3333, 0.0142], ["C", 0.6678, 0.6654, 0.0145], ["C", 0.8361, 0.9999, 0.0136], ["C", 0.6665, 0.1635, 0.0137], ["C", 0.8337, 0.4988, 0.014], ["C", 0.0007, 0.8316, 0.0149], ["C", 0.0026, 0.3344, 0.014], ["Si", 0.1668, 0.6662, 0.0584], ["Si", 0.3331, 0.0, 0.058], ["Si", 0.1674, 0.1668, 0.0581], ["Si", 0.3344, 0.4997, 0.0576], ["Si", 0.5002, 0.8334, 0.0581], ["Si", 0.5001, 0.3335, 0.0579], ["Si", 0.6665, 0.6659, 0.0582], ["Si", 0.8338, 0.0001, 0.0577], ["Si", 0.6662, 0.1655, 0.0577], ["Si", 0.8331, 0.4995, 0.0581], ["Si", 0.0001, 0.8331, 0.0585], ["Si", 0.0006, 0.3337, 0.058], ["C", 0.1667, 0.5, 0.0726], ["C", 0.3333, 0.8333, 0.0726], ["C", 0.1667, 1.0, 0.0726], ["C", 0.3333, 0.3333, 0.0726], ["C", 0.5, 0.6667, 0.0726], ["C", 0.5, 0.1667, 0.0726], ["C", 0.6667, 0.5, 0.0726], ["C", 0.8333, 0.8333, 0.0726], ["C", 0.6667, 1.0, 0.0726], ["C", 0.8333, 0.3333, 0.0726], ["C", 0.0, 0.6667, 0.0726], ["C", 0.0, 0.1667, 0.0726], ["Si", 0.1667, 0.5, 0.1164], ["Si", 0.3333, 0.8333, 0.1164], ["Si", 0.1667, 1.0, 0.1164], ["Si", 0.3333, 0.3333, 0.1164], ["Si", 0.5, 0.6667, 0.1164], ["Si", 0.5, 0.1667, 0.1164], ["Si", 0.6667, 0.5, 0.1164], ["Si", 0.8333, 0.8333, 0.1164], ["Si", 0.6667, 1.0, 0.1164], ["Si", 0.8333, 0.3333, 0.1164], ["Si", 0.0, 0.6667, 0.1164], ["Si", 0.0, 0.1667, 0.1164], ["C", 0.1667, 0.6667, 0.131], ["C", 0.3333, 0.0, 0.131], ["C", 0.1667, 0.1667, 0.131], ["C", 0.3333, 0.5, 0.131], ["C", 0.5, 0.8333, 0.131], ["C", 0.5, 0.3333, 0.131], ["C", 0.6667, 0.6667, 0.131], ["C", 0.8333, 0.0, 0.131], ["C", 0.6667, 0.1667, 0.131], ["C", 0.8333, 0.5, 0.131], ["C", 0.0, 0.8333, 0.131], ["C", 0.0, 0.3333, 0.131], ["Si", 0.1667, 0.6667, 0.1747], ["Si", 0.3333, 0.0, 0.1747], ["Si", 0.1667, 0.1667, 0.1747], ["Si", 0.3333, 0.5, 0.1747], ["Si", 0.5, 0.8333, 0.1747], ["Si", 0.5, 0.3333, 0.1747], ["Si", 0.6667, 0.6667, 0.1747], ["Si", 0.8333, 0.0, 0.1747], ["Si", 0.6667, 0.1667, 0.1747], ["Si", 0.8333, 0.5, 0.1747], ["Si", 0.0, 0.8333, 0.1747], ["Si", 0.0, 0.3333, 0.1747], ["C", 1.0, 0.5, 0.1891], ["C", 0.1667, 0.8333, 0.1891], ["C", 0.0, 0.0, 0.1891], ["C", 0.1667, 0.3333, 0.1891], ["C", 0.3333, 0.6667, 0.1891], ["C", 0.3333, 0.1667, 0.1891], ["C", 0.5, 0.5, 0.1891], ["C", 0.6667, 0.8333, 0.1891], ["C", 0.5, 1.0, 0.1891], ["C", 0.6667, 0.3333, 0.1891], ["C", 0.8333, 0.6667, 0.1891], ["C", 0.8333, 0.1667, 0.1891], ["Si", 1.0, 0.5, 0.2329], ["Si", 0.1667, 0.8333, 0.2329], ["Si", 0.0, 0.0, 0.2329], ["Si", 0.1667, 0.3333, 0.2329], ["Si", 0.3333, 0.6667, 0.2329], ["Si", 0.3333, 0.1667, 0.2329], ["Si", 0.5, 0.5, 0.2329], ["Si", 0.6667, 0.8333, 0.2329], ["Si", 0.5, 1.0, 0.2329], ["Si", 0.6667, 0.3333, 0.2329], ["Si", 0.8333, 0.6667, 0.2329], ["Si", 0.8333, 0.1667, 0.2329], ["C", 0.1667, 0.6667, 0.2474], ["C", 0.3333, 0.0, 0.2474], ["C", 0.1667, 0.1667, 0.2474], ["C", 0.3333, 0.5, 0.2474], ["C", 0.5, 0.8333, 0.2474], ["C", 0.5, 0.3333, 0.2474], ["C", 0.6667, 0.6667, 0.2474], ["C", 0.8333, 0.0, 0.2474], ["C", 0.6667, 0.1667, 0.2474], ["C", 0.8333, 0.5, 0.2474], ["C", 0.0, 0.8333, 0.2474], ["C", 0.0, 0.3333, 0.2474], ["H", 0.1667, 0.6667, 0.2722], ["H", 0.3333, 0.0, 0.2722], ["H", 0.1667, 0.1667, 0.2722], ["H", 0.3333, 0.5, 0.2722], ["H", 0.5, 0.8333, 0.2722], ["H", 0.5, 0.3333, 0.2722], ["H", 0.6667, 0.6667, 0.2722], ["H", 0.8333, 0.0, 0.2722], ["H", 0.6667, 0.1667, 0.2722], ["H", 0.8333, 0.5, 0.2722], ["H", 0.0, 0.8333, 0.2722], ["H", 0.0, 0.3333, 0.2722], ["Hf", 0.3361, 0.6312, 0.8855], ["O", 0.1597, 0.8091, 0.9617], ["Hf", 0.5375, 0.3411, 0.9297], ["O", 0.1809, 0.9953, 0.8971], ["O", 0.9969, 0.51, 0.6708], ["O", 0.1098, 0.6226, 0.7323], ["Hf", 0.5649, 0.5927, 0.8365], ["O", 0.4194, 0.4428, 0.7327], ["O", 0.3963, 0.6365, 0.7849], ["O", 0.1686, 0.3911, 0.7274], ["O", 0.5935, 0.9805, 0.8766], ["O", 0.3305, 0.6663, 0.6704], ["O", 0.0359, 0.1793, 0.9115], ["O", 0.8477, 0.1841, 0.962], ["O", 0.5191, 0.3849, 0.8456], ["Hf", 0.9977, 0.6574, 0.6991], ["O", 0.3516, 0.5221, 0.8469], ["O", 0.0929, 0.128, 0.7246], ["O", 0.7033, 0.7336, 0.7349], ["O", 0.3143, 0.1458, 0.6726], ["Hf", 0.2241, 0.4718, 0.8074], ["O", 0.3447, 0.1818, 0.961], ["O", 0.9998, 0.0033, 0.6719], ["O", 0.0284, 0.9992, 0.9629], ["O", 0.6132, 0.2991, 0.7601], ["Hf", 0.2924, 0.7378, 0.7576], ["O", 0.5857, 0.0858, 0.7297], ["Al", 0.3306, 0.8231, 0.9468], ["O", 0.2994, 0.7408, 0.8511], ["O", 0.5498, 0.2197, 0.8938], ["Al", 0.8339, 0.5951, 0.8758], ["O", 0.692, 0.5252, 0.9079], ["O", 0.6656, 0.8327, 0.6717], ["O", 0.8846, 0.3039, 0.8979], ["O", 0.8453, 0.6738, 0.9621], ["O", 0.4114, 0.9075, 0.7886], ["Hf", 0.73, 0.894, 0.8715], ["O", 0.3212, 0.1631, 0.7407], ["Hf", 0.7093, 0.3058, 0.7181], ["O", 0.1865, 0.2111, 0.851], ["O", 0.5269, 0.5031, 0.9597], ["O", 0.1669, 0.4565, 0.8999], ["O", 0.287, 0.7776, 0.9082], ["O", 0.6651, 0.3296, 0.6743], ["O", 0.2911, 0.9093, 0.7356], ["O", 0.8602, 0.0971, 0.8574], ["O", 0.8416, 0.1865, 0.6714], ["O", 0.9837, 0.6768, 0.9045], ["Hf", 0.3554, 0.1933, 0.8632], ["O", 0.8934, 0.3129, 0.735], ["O", 0.6614, 0.8178, 0.9632], ["Hf", 0.7065, 0.2044, 0.8728], ["O", 0.0096, 0.6772, 0.8471], ["O", 0.0457, 0.4085, 0.8367], ["Hf", 0.8372, 0.8494, 0.7018], ["O", 0.6099, 0.5409, 0.7952], ["Hf", 0.0038, 0.3299, 0.936], ["Hf", 0.5836, 0.9253, 0.7044], ["O", 0.1591, 0.3398, 0.6709], ["Al", 0.9609, 0.4875, 0.7572], ["O", 0.5399, 0.6931, 0.8975], ["Al", 0.9563, 0.5096, 0.8277], ["Hf", 0.9835, 0.2212, 0.7063], ["Al", 0.243, 0.2816, 0.7458], ["O", 0.4735, 0.9791, 0.9617], ["Hf", 0.4762, 0.9284, 0.8336], ["O", 0.441, 0.7285, 0.728], ["O", 0.7896, 0.4284, 0.8524], ["Hf", 0.6288, 0.3432, 0.8078], ["O", 0.1625, 0.3199, 0.9618], ["O", 0.1572, 0.834, 0.6726], ["O", 0.4251, 0.1806, 0.8031], ["O", 0.2222, 0.3199, 0.7844], ["O", 0.507, 0.9873, 0.6708], ["O", 0.1233, 0.5715, 0.7863], ["Hf", 0.6833, 0.6995, 0.9316], ["O", 0.3364, 0.9945, 0.8515], ["Hf", 0.1736, 0.8201, 0.8753], ["Hf", 0.3272, 0.51, 0.6958], ["O", 0.8399, 0.5169, 0.7297], ["Hf", 0.168, 0.1202, 0.9303], ["Hf", 0.0518, 0.2651, 0.869], ["Hf", 0.4357, 0.092, 0.7628], ["O", 0.8379, 0.6827, 0.6724], ["O", 0.9995, 0.5101, 0.9607], ["O", 0.3487, 0.284, 0.9054], ["O", 0.33, 0.6724, 0.9624], ["O", 0.6328, 0.158, 0.8282], ["O", 0.7988, 0.0113, 0.7169], ["Al", 0.991, 0.6644, 0.9443], ["O", 0.0034, 0.8362, 0.7203], ["O", 0.6611, 0.3265, 0.9619], ["O", 0.7562, 0.6969, 0.8571], ["Hf", 0.5381, 0.6063, 0.7584], ["O", 0.8536, 0.4516, 0.7929], ["Hf", 0.1948, 0.0159, 0.7067], ["O", 0.5879, 0.803, 0.8339], ["O", 0.8233, 0.8659, 0.9078], ["O", 0.4775, 0.4985, 0.6714]]}, "definitions": "The barrier for holes is the channel's valence edge less the insulator's, and that for electrons is the insulator's conduction edge less the channel's. By our own rule, the glass's valence edge passes over one filled level for every 20 anions, which in oxides usually puts it 0.2 to 0.7 eV under the highest, and with nitrogen can put it further. Its conduction edge passes over up to as many empty levels that are spread over fewer than ten atoms.", "run_times": ["r²SCAN and HSE06 on the channel's crystal (8 atoms): 8 s on 16 vCPUs (Intel Xeon).", "melt, quench and vibrations of the glass with PET-MAD, 6 runs (116 atoms): 1,861 to 2,797 s each on 4 vCPUs (AMD EPYC).", "r²SCAN relaxation of the glass in the DFT code, 6 runs (116 atoms): 190 to 754 s each on 16 vCPUs (AMD EPYC, Intel Xeon).", "levels of the glass in the DFT code, once with HSE06 and twice with dielectric-dependent PBE0, 6 runs (116 atoms): 586 to 992 s each on 16 vCPUs (AMD EPYC, Intel Xeon).", "melt and quench of the insulator on the channel with PET-MAD, 10 runs (267 atoms): 998 to 1,967 s each on 16 vCPUs (AMD EPYC).", "r²SCAN relaxation of the stack in the DFT code, 10 runs (363 atoms): 202 to 383 s each on 16 vCPUs (AMD EPYC, Intel Xeon)."]}